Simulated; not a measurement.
{"formula": "Li6OCl4", "space_group": "R-3c", "property": "refractive index and optical absorption", "method": {"name": "r²SCAN by independent particles, moved to HSE06's gap, without excitons, local fields, phonons or spin–orbit coupling", "program": "dft", "known_error": "In our tests on 54 crystals with direct gaps over 1.2 eV, it missed the refractive index measured below the gap by 3% on average, while Abbe numbers were about a quarter too high, and absorption near the edge was often only half the measured."}, "notes": ["The remaining notes are on the crystal's structure and ground state.", "The gap in r²SCAN is typically 20 to 30% too narrow, by our tests."], "structure": {"cell": {"a": 9.797, "c": 12.017}, "sites": [["Li", "36f", 0.0339, 0.1701, 0.4075], ["O", "6b", 0, 0, 0], ["Cl", "6a", 0, 0, 0.25], ["Cl", "18e", 0.3534, 0, 0.25]], "relaxed_in": "r²SCAN", "starting_structure": "a guess, made by putting other elements into another crystal's structure, and relaxing or resizing it with learned potentials"}, "values": {"refractive_index_at_long_wavelengths": 1.67, "electronic_permittivity": 2.8, "refractive_index_at_589_nm": 1.69, "birefringence_at_long_wavelengths": 0.001, "birefringence_at_589_nm": 0.001, "abbe_number": 50, "onset_of_direct_absorption_at_1_per_μm_eV": 6.64, "onset_above_band_gap_eV": 0.88, "onset_of_direct_absorption_at_10_per_μm_eV": 7.55, "direct_absorption_at_589_nm_per_μm": 0, "efficiency_of_an_ideal_solar_cell_0.5_μm_thick_by_direct_absorption_percent": 0.0}, "ground_state": {"method": "r²SCAN", "program": "dft", "energy_above_hull_meV_per_atom": 48, "magnetic_order": "none"}, "notes_on_the_results": {"notes": ["Every transition is moved up by 0.79 eV, which makes the least direct gap 5.78 eV, as in HSE06. The band gap in HSE06 is 5.76 eV, and without phonons nothing is absorbed between the two.", "The transition across r²SCAN's least direct gap, at Γ, is weak: its Kane energy 2|p|²/m is 0.01 eV, as a mean over polarisations (0.00 across c and 0.04 along c). The first transition at that point whose mean Kane energy is 1 eV or more lies 0.86 eV higher.", "Direct absorption that is under 1 per μm, but can still matter in a thick piece, begins at the least direct gap of 5.78 eV.", "Some polarisation reaches 1 per μm at 6.59 eV, and at 7.20 eV all of them do, a spread of 0.62 eV. By axis, it is first reached at 6.59 eV across c and 7.20 eV along c.", "Up to 13 eV, the mean ε₂, smoothed by 0.1 eV, has peaks of 5.1 at 9.6 eV and 6.2 at 11.6 eV.", "The onsets share the error of HSE06's gap. In our tests on crystals other than halides to which it gave 4 to 6 eV, HSE06 missed 14 measured band gaps by 0.4 eV on average, nearly always too narrow, and 28 edges of absorption by as much, either way."]}, "run_times": {"this_property": ["HSE06 single point with band energies (22 atoms, 3×3×3 k-mesh, bands at 3 k-points): 10 s on 16 vCPUs (AMD EPYC).", "r²SCAN single point with independent-particle optics (22 atoms, 54 k-points, 122 bands, k·p interpolation between the k-points): 82 s on 4 vCPUs (Intel Xeon).", "r²SCAN single point with independent-particle optics (22 atoms, 54 k-points, 1 k-point for the optics, 44 empty bands): 23 s on 4 vCPUs (Intel Xeon).", "Together these used 9.7 vCPU-minutes."]}}